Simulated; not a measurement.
{"formula": "Sr2NdCu2NbO8", "space_group": "I4/mcm", "property": "lattice thermal conductivity", "of": {"temperature_K": 300}, "method": {"name": "harmonic phonons by finite displacements in r²SCAN", "program": "Our DFT code for the forces and phonopy 4.13 for the interpolation, with our own scripts for the force constants and sums", "known_error": "In our tests of r²SCAN, 11 of 136 crystals with a measured structure had an imaginary mode, and in 7 crystals whose lowest mode was at 20i to 73i cm⁻¹, VASP's lay within 9 cm⁻¹ of it."}, "notes": ["Our tests of these vibrations against measurement had no crystal with a partly filled 4f shell in the core.", "The remaining notes are on the crystal's structure and ground state.", "Nd is calculated as trivalent, with its 4f electrons held in the core, so their moment and levels are left out. Its PAW file is pslibrary's, regenerated with an added f projector that was set by agreement with VASP.", "r²SCAN can choose the wrong magnetic order, or give one to a crystal that really has none."], "caution": "Some of these results are doubtful; see the notes after them.", "structure": {"cell": {"a": 5.487, "c": 23.42}, "sites": [["Sr", "8g", 0, 0.5, 0.099], ["Nd", "4b", 0, 0.5, 0.25], ["Cu", "8f", 0, 0, 0.1779], ["Nb", "4c", 0, 0, 0], ["O", "8f", 0, 0, 0.0832], ["O", "8h", 0.1852, 0.6852, 0], ["O", "16l", 0.2484, 0.7484, 0.3162]], "relaxed_in": "r²SCAN", "starting_structure": "a calculated one from the Open Quantum Materials Database"}, "values": {"conductivity_W_per_m_K": null}, "ground_state": {"method": "r²SCAN", "program": "our DFT code", "energy_above_hull_meV_per_atom": 0, "magnetic_order_without_4f_moments": "antiferromagnetic"}, "notes_on_the_results": {"notes": ["No conductivity was calculated, since the Boltzmann equation needs every phonon to be real.", "There are imaginary modes at 3 of the 4 wavevectors that were calculated. The lowest calculated mode is 100i cm⁻¹ at Γ. It has 50% of its kinetic energy on Nb and 46% on O, and moves the atoms mostly perpendicular to c. O moves furthest. So the crystal would distort at 0 K, unless zero-point motion prevents it. Heat can make such a structure stable, which harmonic phonons can't show.", "The remaining notes are on the crystal's structure and ground state.", "Without a U, the gap in r²SCAN of a compound with moments on an open d shell can be several times too narrow."]}, "run_times": {"this_property": ["Our DFT code, r²SCAN single point, 60 runs (spin-polarised): from 42 s (28 atoms, 200 k-points) to 6.6 min (56 atoms, 100 k-points) on 16 vCPUs (AMD EPYC), summing to 4.0 h.", "Our DFT code, PBEsol+U single point, 2 runs (28 atoms, 25 k-points, spin-polarised): 35 to 36 s each on 4 vCPUs (AMD EPYC).", "Our DFT code, PBEsol+U single point (28 atoms, 147 k-points, spin-polarised): 56 s on 16 vCPUs (Intel Xeon).", "Our DFT code, PBEsol+U search for the lowest filling of the orbitals (28 atoms, 9 k-points, spin-polarised, light settings): 12 s on 4 vCPUs (AMD EPYC).", "Our DFT code, PBEsol+U relaxation (28 atoms, 25 k-points, spin-polarised, 8 steps): 78 s on 16 vCPUs (AMD EPYC).", "Our DFT code, PBEsol+U single point with band energies, 3 runs (28 atoms, 147 k-points, spin-polarised): from 32 s (bands at 15 k-points) to 60 s (bands at 81 k-points) on 16 vCPUs (AMD EPYC), summing to 2.2 min.", "Our DFT code, PBEsol+U DFPT permittivity and Born charges with their ground state (28 atoms, 64 k-points, spin-polarised): 27 min on 32 vCPUs (Intel Xeon).", "phonopy, phonon spectrum and thermal properties from given force constants (28 atoms): 21 s on 4 vCPUs (Intel Xeon).", "phonopy, phonon density of states from given force constants (28 atoms): 7 s on 4 vCPUs (Intel Xeon).", "Together these used 79 vCPU-hours."]}}